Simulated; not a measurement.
{"formula": "Li4Ga3Si3O12Br", "space_group": "P-43n", "property": "electric field gradients and quadrupole couplings", "method": {"name": "r²SCAN", "program": "dft", "known_error": "In our tests on 74 crystals, 83 quadrupole couplings of various elements lay typically 10% from the measured ones, and within 25% four times in five, though small ones can be far off."}, "notes": ["The gradients are for atoms at rest. Vzz is the tensor's principal value of largest size. A coupling is the size of eQVzz/h, for the isotope's tabulated quadrupole moment Q (Stone, IAEA, INDC(NDS)-0833, 2021).", "The remaining notes are on the crystal's structure and ground state.", "The gap in r²SCAN is typically 20 to 30% too narrow, by our tests."], "caution": "Some of these results are doubtful; see the notes after them.", "values": {"sites": {"Li": {"Vzz_1e21_V_per_m2": 0.057, "asymmetry": 0.0, "isotope": "7Li", "quadrupole_coupling_size_MHz": 0.055, "highest_NQR_line_MHz": 0.028}, "Ga": {"Vzz_1e21_V_per_m2": -0.9, "asymmetry": 0.0, "Vzz_axis": "along ⟨100⟩", "isotope": "69Ga", "quadrupole_coupling_size_MHz": 3.74, "highest_NQR_line_MHz": 1.87}, "Si": {"Vzz_1e21_V_per_m2": 0.57, "asymmetry": 0.0}, "O": {"Vzz_1e21_V_per_m2": 6.82, "asymmetry": 0.89, "isotope": "17O", "quadrupole_coupling_size_MHz": 4.22, "highest_NQR_line_MHz": 1.14}, "Br": {"Vzz_1e21_V_per_m2": 0.0}}}, "structure": {"cell": {"a": 8.551}, "sites": [["Li", "8e", 0.1785, 0.1785, 0.1785], ["Ga", "6c", 0.25, 0.5, 0], ["Si", "6d", 0.25, 0, 0.5], ["O", "24i", 0.0967, 0.3725, 0.6464], ["Br", "2a", 0, 0, 0]], "relaxed_in": "r²SCAN", "starting_structure": "a calculated one from the Materials Project"}, "ground_state": {"method": "r²SCAN", "program": "dft", "energy_above_hull_meV_per_atom": 0, "magnetic_order": "none"}, "notes_on_the_results": {"notes": ["Among the atoms of Ga, Vzz lies along 3 different directions.", "By Löwdin's projections, Ga's p orbital along the axis of Vzz holds 0.41 electrons, and the two across it 0.41 each on average. These counts move charge from anions to cations, so they compare only between sites with like neighbours, and to about 0.03 electron. In our tests an imbalance of under 0.2 electron followed the gradient poorly.", "Where the asymmetry is near 1, Vzz's sign and axis say little."]}, "run_times": {"this_property": ["r²SCAN single point with electric field gradients (46 atoms, 54 k-points): 27 s on 4 vCPUs (AMD EPYC).", "r²SCAN single point (46 atoms, 54 k-points): 47 s on 4 vCPUs (AMD EPYC).", "Together these used 4.9 vCPU-minutes."]}}